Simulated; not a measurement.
{"formula": "Ba3Mn2TiO9", "space_group": "P6_3/mmc", "property": "refractive index and optical absorption", "method": {"name": "r²SCAN+U by independent particles, moved to HSE06's gap, without excitons, local fields, phonons or spin–orbit coupling", "program": "dft", "known_error": "We have no test on magnets, and in our tests on 54 other crystals with direct gaps over 1.2 eV, it missed the refractive index measured below the gap by 3% on average."}, "notes": ["In a magnet one shift for all transitions is crude, and those within an ion's own shell, which colour many such crystals, are missing.", "The onsets share the error of HSE06's gap. In our tests on 44 magnetic insulators of 3d metals, HSE06 missed the measured gap, mostly an edge of absorption, by 0.7 eV on average, and was usually too wide.", "The remaining notes are on the crystal's structure and ground state.", "In our tests on oxides, the gap in r²SCAN with a U missed measured ones by 0.5 eV on average, and was about as often too wide as too narrow.", "r²SCAN+U can choose the wrong magnetic order, or give one to a crystal that really has none."], "structure": {"cell": {"a": 5.649, "c": 13.778}, "sites": [["Ba", "2b", 0, 0, 0.25], ["Ba", "4f", "1/3", "2/3", 0.0914], ["Mn", "4f", "1/3", "2/3", 0.657], ["Ti", "2a", 0, 0, 0], ["O", "6h", 0.5214, 0.0428, 0.25], ["O", "12k", 0.1676, 0.3352, 0.5815]], "relaxed_in": "r²SCAN+U (U = 1.7 eV on Mn and 1.4 eV on Ti)", "starting_structure": "a guess, made by putting other elements into another crystal's structure, and relaxing or resizing it with learned potentials"}, "values": {"refractive_index_at_long_wavelengths": 2.31, "electronic_permittivity": 5.34, "refractive_index_at_589_nm": 2.42, "refractive_index_at_589_nm_by_polarisation": {"across c": 2.39, "along c": 2.48}, "birefringence_at_long_wavelengths": 0.071, "birefringence_at_589_nm": 0.088, "abbe_number": 15, "onset_of_direct_absorption_at_1_per_μm_eV": 3.71, "onset_above_band_gap_eV": 0.16, "onset_of_direct_absorption_at_10_per_μm_eV": 3.79, "direct_absorption_at_589_nm_per_μm": 0, "efficiency_of_an_ideal_solar_cell_0.5_μm_thick_by_direct_absorption_percent": 0.6}, "ground_state": {"method": "r²SCAN+U", "program": "dft", "energy_above_hull_meV_per_atom": 4, "magnetic_order": "antiferromagnetic"}, "notes_on_the_results": {"notes": ["Every transition is moved up by 1.10 eV, which makes the least direct gap 3.56 eV, as in HSE06. That is also its band gap.", "The transition across r²SCAN+U's least direct gap, at Γ, is weak: its Kane energy 2|p|²/m is 0.03 eV, as a mean over polarisations (0.04 across c and 0.00 along c). That is summed over the 2 transitions within about 0.03 eV of the lowest. The first transition at that point whose mean Kane energy is 1 eV or more lies 0.23 eV higher.", "The polarisations' onsets lie close together: their spread, from where one reaches 1 per μm to where all do, is 0.01 eV.", "Up to 11 eV, the mean ε₂, smoothed by 0.1 eV, has peaks of 7.8 at 5.3 eV, 5.3 at 6.7 eV and 2.7 at 8.0 eV."]}, "run_times": {"this_property": ["HSE06 single point with band energies (30 atoms, 32 k-points, bands at 2 k-points, spin-polarised): 2.3 min on 16 vCPUs (AMD EPYC).", "r²SCAN+U single point with independent-particle optics (30 atoms, 147 k-points, 271 bands, k·p interpolation between the k-points, spin-polarised): 1.9 min on 16 vCPUs (AMD EPYC).", "r²SCAN+U single point with independent-particle optics (30 atoms, 147 k-points, 1 k-point for the optics, 102 empty bands, spin-polarised): 66 s on 16 vCPUs (AMD EPYC).", "Together these used 85 vCPU-minutes."]}}